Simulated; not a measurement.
{"formula": "BaSrSn2", "space_group": "Pmc2_1", "property": "orbital make-up of the electronic states", "method": {"name": "r²SCAN, with Löwdin's projections of the states", "program": "our DFT code", "known_error": "In our tests on 61 crystals, our DFT code and VASP agreed within 0.05 eV on a centre and 1 point on a share nine times in ten, but another choice of orbitals often changes a share by 10 to 60% of itself, and typically moves a centre by 0.1 eV, or by 0.3 for an early metal's d and 0.7 for a metal's p."}, "notes": ["Our DFT code projects the states on free atoms' orbitals, made orthogonal by Löwdin's method, and our own script averages over energy, so counts and shares are approximate.", "A shell's centre is the mean energy of the middle 80% of its filled states, over all its element's atoms, and its marks are the means around their 10% and 90% points. Its count includes its share of the bonds, so a formally empty shell has one too.", "Energies are from the Fermi level, and states are counted down to −17 eV. A shell may have gaps between its marks, so its centre is a mean and needn't be a level. Weight in a distant band can pull a mark far out, and the centre too.", "Densities of states are of both spins, and are converged to about 5%, except beside narrow peaks and in dips. Those at the Fermi level are averaged over about 0.1 eV, so beside a steep edge they take in its tail.", "The rest of the states lies in shells that aren't named, such as most elements' outer s, or in no orbital, as between the atoms. Most metals' empty p shells aren't projected on, so their neighbours' counts and shares take in part of that weight.", "The empty d shells of Ba and Sr are projected on for the shares, and not for the counts.", "The d shells of Ba and Sr are wide enough to take in part of the neighbours' states, so their weight at the Fermi level can be too high.", "These states are calculated without spin–orbit coupling, which would split Ba 5p and Sn 5p."], "caution": "The crystal's structure or ground state is in some doubt; see the notes after the results.", "structure": {"cell": {"a": 4.609, "b": 6.662, "c": 9.719}, "sites": [["Ba", "2a", 0, 0.1331, 0], ["Sr", "2b", 0.5, 0.3665, 0.3686], ["Sn", "2a", 0, 0.3854, 0.6474], ["Sn", "2b", 0.5, 0.1288, 0.7185]], "relaxed_in": "r²SCAN", "starting_structure": "a calculated one from the Alexandria database"}, "values": {"filled_shells": {"Ba 5p": {"electrons_per_atom": 6.0, "centre_eV": -14.19, "lower_mark_eV": -14.3, "upper_mark_eV": -14.0}, "Sn 5s": {"electrons_per_atom": 1.6, "centre_eV": -7.29, "lower_mark_eV": -9.0, "upper_mark_eV": -4.7}, "Sn 5p": {"electrons_per_atom": 3.6, "centre_eV": -2.01, "lower_mark_eV": -5.1, "upper_mark_eV": -0.8}}, "states_at_the_fermi_level_per_eV_per_atom": 0.34, "mean_states_per_eV_per_atom_in_ranges_from_the_fermi_level": {"−1.5 to 0 eV": 0.49, "−0.3 to 0 eV": 0.23, "0 to 0.3 eV": 0.5, "0 to 1.5 eV": 0.66}, "shares_at_the_fermi_level_percent": {"Ba 5d": 34, "Sn 5p": 29, "Sr 4d": 24, "Sn 5s": 3, "the rest": 10}, "states_at_the_fermi_level_per_eV_per_atom_of_its_element": {"Ba 5d": 0.47, "Sr 4d": 0.33, "Sn 5s": 0.022, "Sn 5p": 0.2}}, "ground_state": {"method": "r²SCAN", "program": "our DFT code", "energy_above_hull_meV_per_atom": 27, "magnetic_order": "none"}, "notes_on_the_results": {"notes": ["Within 1.5 eV of the Fermi level the density of states, per eV and atom and averaged over about 0.1 eV, is highest (1.25) at the lower end of that range. Within 1.5 eV of the Fermi level it is lowest (0.20) at −0.25 eV.", "The remaining notes are on the crystal's structure and ground state.", "Another structure of this formula, one from OQMD in space group Amm2, lies 18 meV per atom below the crystal."]}, "run_times": {"this_property": ["Our DFT code, r²SCAN single point with density of states, 2 runs (8 atoms, 192 k-points, 980-point k-mesh for the density of states): 61 to 87 s each on 16 vCPUs (Intel Xeon).", "Of these, the runs added for the analysis of the shells (methods run: r²SCAN) used 23 vCPU-minutes.", "Of these, the runs added for the analysis of the Fermi level (methods run: r²SCAN) used 16 vCPU-minutes.", "A calculation may also rest on runs that weren't added for it."]}}